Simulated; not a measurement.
{"formula": "Ba2ScO3F", "space_group": "I4mm", "property": "large polarons", "method": {"name": "r²SCAN, by Fröhlich's model and Feynman's solution of it, from the band masses, the Born charges and the vibrations at Γ", "program": "dft", "known_error": "In our tests on six simple semiconductors and halides, the electrons' coupling lay within 20% of the value that follows from measurements in five (listed by Devreese, arXiv:cond-mat/0004497) and was half of it in CuCl (whose measured phonon we took from memory), and holes, edges of d or f bands and compounds of Pb, Bi or Po weren't tested."}, "notes": ["Masses are in electron masses, at the polar phonons' energy from each band edge, and α is the Fröhlich coupling. The model leaves out short-range forces, which can trap a carrier whatever its α.", "Here k is in the reciprocal vectors of the cell that is given.", "The remaining notes are on the crystal's structure and ground state.", "The gap in r²SCAN is typically 20 to 30% too narrow, by our tests."], "caution": "Some of these results are doubtful; see the notes after them.", "values": {"electron_frohlich_coupling": 2.61, "electron_polaron_binding_meV": 148, "electron_polaron_mass_m_e": 0.96, "hole_frohlich_coupling": 5.89, "hole_polaron_binding_meV": null, "hole_polaron_mass_m_e": null, "mean_longitudinal_polar_phonon_meV": 55}, "structure": {"cell": {"a": 4.148, "c": 13.523}, "sites": [["Ba", "2a", 0, 0, 0], ["Ba", "2a", 0, 0, 0.275], ["Sc", "2a", 0, 0, 0.6258], ["O", "2a", 0, 0, 0.4764], ["O", "4b", 0, 0.5, 0.1447], ["F", "2a", 0, 0, 0.8036]], "relaxed_in": "r²SCAN", "starting_structure": "a calculated one from the Materials Project"}, "ground_state": {"method": "r²SCAN", "program": "dft", "energy_above_hull_meV_per_atom": 0, "magnetic_order": "none"}, "notes_on_the_results": {"notes": ["ε∞ is 3.67 and ε₀ is 17.9, and 1/ε∞ − 1/ε₀, as a mean over directions, is 0.215. The longitudinal polar modes that screen most lie between 24 and 75 meV. One mean stands for them only roughly.", "Electrons, at the zone-boundary point k = (0, 0, 1): the conductivity mass is 0.56, and α uses ⟨√m⟩² = 0.57. Summed over the polar modes, α is 2.61, and with a mean phonon of 55 meV the length √(ħ/2mω) is 11.1 Å. The polaron is bound by 148 meV, and its mass is 0.96.", "Holes, at the zone-boundary point k = (0.5, 0.5, 0.5): the conductivity mass is 2.4, and α uses ⟨√m⟩² = 2.9. Summed over the polar modes, α is 5.89, and with a mean phonon of 55 meV the length √(ħ/2mω) is 4.9 Å. The polaron is bound by 358 meV, and its mass is 92. With the band's anisotropy, the coupling is taken to add to the polaron's mass as α = 8.26 would in a round band. By direction and band, the masses run from about 1.4 to 17 or more, so one mass stands for them only roughly. The polaron's binding and mass count as no value, since so strongly coupled a carrier may well trap itself and hop, which a large polaron's model doesn't describe."]}, "run_times": {"this_property": ["r²SCAN DFPT Γ-point phonons, permittivity and Born charges with their ground state (7 atoms, 72 k-points, further k-points of its own for the field's response): 31 s on 4 vCPUs (AMD EPYC).", "r²SCAN single point with band energies, 2 runs (7 atoms, 72 k-points, bands at 49 k-points): 10 to 11 s each on 4 vCPUs (AMD EPYC).", "Together these used 3.5 vCPU-minutes."]}}